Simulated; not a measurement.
{"formula": "Hf5SnGe2", "space_group": "I4/mcm", "property": "relaxed structure and formation energy", "method": {"name": "r²SCAN", "program": "dft", "known_error": "On alloys and other crystals with few anions or none in our tests, it missed measured formation enthalpies by 0.05 eV per atom and volumes by 1.5% on average. Its competing phases and elements may have used any of our builds. Put on one zero, their energies agreed within 0.13 meV per atom in nine of ten, but about one magnetic run in fifty ended in another state."}, "notes": ["A learned potential took the relaxation's first steps, and DFT finished it. No distortion of lower symmetry was looked for, except any that an order of spins or orbitals brings, so the crystal may be unstable against one.", "The values with spin–orbit coupling rest on a further run, with no atom moved. All the others leave it out.", "The hull is built from a list of measured and predicted phases of these elements, in the same method. Most of those were relaxed by a learned potential and then loosely by DFT, which in a few left the potential's cell as it was.", "In our tests the cohesive energies of 22 transition metals missed by 0.4 eV per atom on average, and a compound carries its elements' errors in proportion.", "The states at the Fermi level are averaged over about 0.1 eV.", "A label such as Hf1 counts that element's sites, in the structure's order.", "The formation energy is relative to hcp Hf, grey Sn and diamond Ge.", "Our list of phases has no other structure of this formula, so none was compared.", "r²SCAN puts grey tin, the reference for Sn, about 0.1 eV per atom too far below white tin, the metal (against the real difference in Mehl et al., arXiv:2010.07168). So a metal's formation energy can be about 0.1 eV too high for each Sn atom, as our fit to measured intermetallics also finds, with a wide scatter. That changes its energy above the hull only where elemental Sn is a competing phase."], "values": {"formation_energy_eV_per_atom": -0.615, "energy_above_hull_meV_per_atom": 52, "cohesive_energy_eV_per_atom": 5.97, "band_gap_eV": 0.0, "states_at_fermi_level_per_eV_per_atom": 0.82, "unenhanced_sommerfeld_coefficient_mJ_per_K2_per_mol_of_atoms": 1.92, "density_g_per_cm3": 12.07, "volume_Å3_per_atom": 19.88, "magnetic_order": "none", "formation_energy_with_spin_orbit_eV_per_atom": -0.617, "band_gap_with_spin_orbit_eV": 0.0, "states_at_fermi_level_with_spin_orbit_per_eV_per_atom": 0.83, "dimensions_of_bonding": 3, "is_polar": false, "nearest_neighbours_Å": {"Hf–Ge": 2.74, "Hf–Sn": 2.97}, "neighbours": {"Hf1": "4 Ge at 2.74 Å, 2 Sn at 3.14 Å and 8 Hf at 3.27 Å", "Hf2": "3 Ge (1 at 2.76 and 2 at 2.82 Å), 2 Sn at 2.97 Å and 6 Hf at 3.14 to 3.38 Å", "Sn": "10 Hf (8 at 2.97 and 2 at 3.14 Å)", "Ge": "8 Hf (2 at 2.74, 2 at 2.76 and 4 at 2.82 Å) and 1 Ge at 2.84 Å"}, "lowest_mixture_of_other_formulas": [{"formula": "Hf2Ge", "space_group": "I4/mcm", "share_of_atoms": 0.625, "formation_energy_eV_per_atom": -0.718, "structure_is_from": "the Materials Project"}, {"formula": "Hf5Sn3Ge", "space_group": "P6_3/mcm", "share_of_atoms": 0.375, "formation_energy_eV_per_atom": -0.581, "structure_is_by_analogy": true}], "energy_above_that_mixture_meV_per_atom": 52}, "structure": {"cell": {"a": 7.114, "c": 12.57}, "sites": [["Hf", "4c", 0, 0, 0], ["Hf", "16l", 0.156, 0.656, 0.1484], ["Sn", "4a", 0, 0, 0.25], ["Ge", "8h", 0.3588, 0.8588, 0]], "relaxed_in": "r²SCAN", "before_relaxation": {"source": "a calculated one from the Alexandria database", "space_group": "I4/mcm", "cell": {"a": 7.157, "c": 12.575}, "sites": [["Hf", "4c", 0, 0, 0], ["Hf", "16l", 0.155, 0.655, 0.1494], ["Sn", "4a", 0, 0, 0.25], ["Ge", "8h", 0.3582, 0.8582, 0]]}}, "notes_on_the_results": {"notes": ["No lower state came from starting with parallel or opposed spins."]}, "run_times": {"relaxation_and_ground_state": ["The learned potential PET-MAD, first guess at the structure, which DFT may not use (16 atoms): 9 s on 4 vCPUs (AMD EPYC).", "r²SCAN single point, 8 runs (16 atoms): from 34 s (128 k-points, light settings) to 78 s (32 k-points, spin-polarised) on 4 vCPUs (Intel Xeon), summing to 8.2 min.", "r²SCAN single point, 5 runs (spin-polarised, light settings): from 11 s to 37 s (both of those: 16 atoms, 5×5×5 k-mesh) on 16 vCPUs, summing to 2.2 min.", "r²SCAN relaxation (16 atoms, 147 k-points, 5 steps): 27 s on 16 vCPUs (Intel Xeon).", "r²SCAN single point with band energies (16 atoms, 144 k-points, bands at 94 k-points): 29 s on 16 vCPUs (Intel Xeon).", "r²SCAN single point with density of states (16 atoms, 75 k-points, 600-point k-mesh for the density of states): 29 s on 16 vCPUs (Intel Xeon).", "r²SCAN+SOC single point with density of states (16 atoms, 75 k-points, 600-point k-mesh for the density of states): 33 s on 16 vCPUs (AMD EPYC).", "Together these used 1.7 vCPU-hours."]}}